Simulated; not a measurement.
{"formula": "SrFe2Ga9", "space_group": "P6/mmm", "property": "magnetic ground state among collinear orders", "method": {"name": "r²SCAN", "program": "dft", "known_error": "On metals of V to Ni other than oxides and halides in our tests, it told rightly whether a magnet has a net moment or is an antiferromagnet in 82 of 96, made strong magnets' net moments 14% too large on average, and gave moments to 13 of 22 that have no magnetic order. Its competing phases and elements may have used any of our builds. Put on one zero, their energies agreed within 0.13 meV per atom in nine of ten, but about one magnetic run in fifty ended in another state."}, "notes": ["The moments are spins alone, and a site's is that within a sphere whose radius is about 0.4 of its atom's shortest bond.", "r²SCAN puts the magnetic metals Cr, Fe and Co too low in energy beside many of their compounds, so one that has been made can seem unstable, most of all where that element is among its competing phases.", "Plain r²SCAN's moments in the antiferromagnetic metals that we tested were about right where the measured ones are large, but 1 to 2 μB too high where those are about 2 μB or less. Plain r²SCAN also gives moments, small or large, to many metals that have no magnetic order."], "caution": "Some of these results are doubtful; see the notes after them.", "structure": {"cell": {"a": 7.976, "c": 3.759}, "sites": [["Sr", "1a", 0, 0, 0], ["Fe", "2c", "1/3", "2/3", 0], ["Ga", "3f", 0.5, 0, 0], ["Ga", "6m", 0.2062, 0.4124, 0.5]], "relaxed_in": "r²SCAN", "starting_structure": "a calculated one from the Alexandria database"}, "values": {"magnetic_order": "antiferromagnetic", "kind_of_order_is_decided_in_this_method": true, "net_moment_μB_per_formula_unit": 0.0, "site_moments_μB": {"Fe": [1.27, -1.27]}, "list_of_orders": [{"order": "the ground state's order (spins opposed in none of the Fe–Fe pairs at 3.75 Å and all at 4.60 Å)", "energy_meV_per_magnetic_atom": -50}, {"order": "spins opposed in none of the Fe–Fe pairs at 3.75 Å and 2/3 at 4.60 Å", "energy_meV_per_magnetic_atom": -39}, {"order": "spins opposed in none of the Fe–Fe pairs at 3.75 Å and 1/3 at 4.60 Å", "energy_meV_per_magnetic_atom": -33}, {"order": "parallel spins", "energy_meV_per_magnetic_atom": 0}, {"order": "spins opposed in all of the Fe–Fe pairs at 3.75 Å and none at 4.60 Å", "energy_meV_per_magnetic_atom": 43}]}, "ground_state": {"method": "r²SCAN", "program": "dft", "energy_above_hull_meV_per_atom": 53}, "notes_on_the_results": {"notes": ["By their coarse meshes of k-points, the list's energies can be several meV off.", "Spins are parallel out to 3.76 Å, and opposed in all of the Fe–Fe pairs at 4.60 Å and in all at 5.94 Å. The spins form alternating (100) layers, 2.3 to 4.6 Å apart.", "This is the lowest state found from 15 collinear starts. The list's distances and energies, per Fe, are from rougher runs with fewer k-points, on the structure relaxed from parallel spins. With the two compared states relaxed and with the full k-points, this state lies 47 meV per Fe below parallel spins. The list leaves out further states, from +12.1 up."]}}